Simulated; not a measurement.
{"formula": "BaLaCu2Si2", "space_group": "P-3m1", "property": "plasma frequency and Fermi velocity", "method": {"name": "r²SCAN", "program": "The DFT code and BoltzTraP2 26.3.1", "known_error": "In our tests on 28 metals, its plasma frequencies missed the measured ones by 13% in the median and were mostly too high, most of all in the magnets Fe and FeSn, at 1.7 and 2.6 times the measured."}, "notes": ["BoltzTraP2 interpolated the bands from 1103 irreducible k-points. The sums over the Fermi surface are at 300 K, without spin–orbit coupling. The plasma frequency is Drude's, unscreened. All electrons are taken to have one mean free path λ, which isn't calculated. Correlations that make electrons heavier are left out."], "structure": {"cell": {"a": 4.188, "c": 9.225}, "sites": [["Ba", "1a", 0, 0, 0], ["La", "1b", 0, 0, 0.5], ["Cu", "2d", "1/3", "2/3", 0.2703], ["Si", "2d", "1/3", "2/3", 0.7288]], "relaxed_in": "r²SCAN", "starting_structure": "a calculated one from the Alexandria database"}, "values": {"plasma_frequency_eV": 3.32, "rms_fermi_velocity_1e5_m_per_s": 5.42, "resistivity_times_mean_free_path_1e-16_ohm_m2": 26.2, "lowest_plasma_frequency_eV": 0.84, "highest_plasma_frequency_eV": 4.02, "resistivity_times_mean_free_path_along_best_axis_1e-16_ohm_m2": 18.1, "resistivity_times_mean_free_path_along_worst_axis_1e-16_ohm_m2": 260}, "ground_state": {"method": "r²SCAN", "program": "dft", "energy_above_hull_meV_per_atom": 39, "magnetic_order": "none"}, "notes_on_the_results": {"notes": ["The plasma frequency is 4.02 eV in the ab plane and 0.84 along c, with a root mean square of 3.32. On their own k-mesh, these sums have 0.34 states per eV and atom at the Fermi level.", "The resistivity times λ is 18.1 × 10⁻¹⁶ Ω m² in the ab plane and 260 along c, with a harmonic mean of 26.2."]}, "run_times": {"this_property": ["r²SCAN single point with band energies, 2 runs (6 atoms, 450 k-points): 13 s (bands at 68 k-points) and 20 s (bands at 168 k-points) on 4 vCPUs (AMD EPYC).", "r²SCAN single point with band energies, 5 runs (6 atoms, 450 k-points): from 10 s (bands at 320 k-points) to 17 s (bands at 1,103 k-points) on 16 vCPUs (AMD EPYC), summing to 63 s.", "BoltzTraP2, band interpolation and Boltzmann transport, 4 runs (6 atoms, 6 bands): from 8 s (68 irreducible k-points) to 16 s (1,103 irreducible k-points) on 4 vCPUs (Intel Xeon), summing to 42 s.", "Together these used 22 vCPU-minutes."]}}